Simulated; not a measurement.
{"title": "Br₂ breaking the Si–Si back bond of (*Si)₃SiBr, on Si(111), with one H on each top Si atom", "sort": "cleavage of a back bond", "process": "chemical etching, by neutral molecules or atoms in a vacuum, with no ions, light or solvent", "equation": "(*Si)₃SiBr + Br₂(g) → (*Si)₂SiBr₂ + *SiBr", "notation": "A star marks an atom that is bound to the rest of the solid, a dot a dangling bond, and (g) one molecule or atom in the gas.", "surface": "Si(111), with one H on each top Si atom. On the reacting Si atom, Br took the place of H.", "molecules": ["Br₂, bromine"], "series": [{"series": "A molecule breaks one of a surface atom's bonds (the proton's relay: none; the surface: Si(111), with one H on each top Si atom; the site: 1; the bond: to *Si (a back bond); the atom's end groups: Br; the atom's bonds to the solid: 3)", "what_changes": "the etchant", "here": "Br₂"}, {"series": "A molecule breaks one of a surface atom's bonds (the etchant: Br₂; the proton's relay: none; the surface: Si(111), with one H on each top Si atom; the site: 1; the bond: to *Si (a back bond); the atom's bonds to the solid: 3)", "what_changes": "the atom's end groups", "here": "Br"}, {"series": "A molecule breaks one of a surface atom's bonds (the etchant: Br₂; the proton's relay: none; the atom's end groups: Br; the atom's bonds to the solid: 3; the kind of bond: one to the solid)", "what_changes": "the surface and its site, and where an atom has unlike bonds the one that breaks", "here": "Si(111), with one H on each top Si atom; site 1; (*Si)₃SiBr; bond to *Si (a back bond)"}, {"series": "A molecule breaks one of a surface atom's bonds (the etchant: Br₂; the proton's relay: none; the surface: Si(111), with one H on each top Si atom; the site: 1; the atom's end groups at first: Br; the kind of bond: one to the solid; the earlier steps' gas: HBr)", "what_changes": "the number of earlier steps on that atom", "here": "0, (*Si)₃SiBr, bond to *Si (a back bond)"}, {"series": "A molecule breaks one of a surface atom's bonds (the etchant: X₂; the proton's relay: none; the surface: Si(111), with one H on each top Si atom; the site: 1; the bond: to *Si (a back bond); the atom's end groups: X; the atom's bonds to the solid: 3)", "what_changes": "the halogen X", "here": "Br"}], "method": {"slab": "The slab was cut from the bulk crystal, with 3 bilayers and an H-capped back. The lowest bilayer and its H are held. For this record DFT relaxed all but the 27 held atoms of the slab's 72 (Si₅₄H₁₇Br), in a periodic cell of 11.53 by 11.53 Å at 120° (1.15 nm²) that is 27.5 Å high. The cell's sides and the held atoms' places were set beforehand, with our DFT code, another plane-wave PAW code.", "dft": "Plane-wave PAW DFT in VASP 6.6.1, with a cutoff of 500 eV, a 2×2 mesh of k-points shifted from Γ by 0.5 and 0.5 of a step, Gaussian smearing of 0.01 eV and a dipole correction. Each gas is one molecule in a box, at the same cutoff. The PAW datasets are VASP's Br_GW, H_GW and Si, whose projectors are applied in real space on slabs. Structures were converged on r²SCAN+rVV10's own forces, to 0.03 eV/Å unless a doubt says otherwise, by our optimiser, in which a learned potential only chooses the next point. Each energy is then a single point from a fresh start, with its total moment held at a whole number. Where a closed shell on a slab had orbitals that polarise easily, or a narrow gap, a start with opposed moments was tried too, and a triplet if that won, if the gap was narrow or, in r²SCAN+rVV10, if one atom had filled and empty levels close together. A molecule with a small gap was tried at other total moments. Other methods began from r²SCAN+rVV10's moments, and on a slab kept an open shell's total. The lowest state is given, and that search can miss a lower one. The values in HSE06-D3(BJ), rev-vdW-DF2 and RPBE are such single points on r²SCAN+rVV10's structures, and not those methods' own minima or saddles. RPBE has no dispersion term, so can put a state that dispersion binds, as it does a large adsorbed molecule, far too high. Short launches in RPBE start each run, seed its spins, and print the charges of r²SCAN+rVV10's orbitals, which they then hold still. Their energies and forces, of which VASP can warn, aren't used. HSE06's exact exchange is on VASP's coarser grid (PRECFOCK = Fast), which by an estimate puts about 1% of such cases off by 0.02 to 0.05 eV, or over 10% of a small value.", "search": "Paths were searched with the potential PET-MAD (PET-MAD-S 1.6, learned from r²SCAN without spin), with D3(BJ) added. From 3 choices of reacting atoms it relaxed 126 poses with the bonds half made, tried to climb from 7 of them to saddles, and drove the bonds from 26 other starts, and found 7 paths, repeats included. 4 of the lowest paths were then tried in DFT. The record gives one that runs downhill from the gas if there is one, and otherwise the lowest, preferring those without side reactions. Each saddle has a negative curvature in DFT, and was followed down on both sides. A lower path, or another reaction altogether, may exist. Any barrier between the gas and the path's start wasn't searched for in DFT. Beside those counts, a second search from 24 new starts, with another learned potential, offered DFT two further paths. The path that is given came from it. Paths that begin after some other reaction were refused. That was so for 22 of the first search's tries, so another reaction may come first. The lowest product was also sought by a second search, from new starts.", "zero_point_terms": "They are harmonic, from the vibrations of 12 atoms at and around the reacting bonds, with all the others held. DFT's are from central differences of 0.03 Å, which soften the turning of an X–H, so that a free H₂'s or HF's reads up to about 200i cm⁻¹. "}, "known_errors": ["Where 17 saddles from the same search were set against experiments, mostly for small molecules on silicon and metals, r²SCAN+rVV10's energy from the gas was off by 0.38 eV on average (70% of their mean size), and too low in 16. Against seven measured activation energies of eliminations from silanes, halodisilanes and germanes in the gas, r²SCAN+rVV10 with zero-point terms was off by 0.18 eV on average (8%), and missed our mark on the changes between like reactions (0.28 eV off, or about 100% of their mean size). On those molecules ωB97M-V (7%) and CCSD(T) (5%) met our marks. The highest step of one atom's removal didn't predict the measured activation energies of eight whole etches of Si and SiO₂, and missed our mark. Three of those, all by halogens or their atoms, had a stage for which no path to a stable product was found, and the other five were off by 0.8 eV on average (about 80%). These checks, and any counts of repeated searches, are from calculations in our DFT code, another code. The quickest 26 of 28 steps that were searched afresh in both codes had the same sort of outcome, though in one a search found only a part of the path. Their r²SCAN+rVV10 barriers and other energies differed by a mean 0.018 eV (under 2%), and by at most 0.05 eV but for two reaction energies (0.13 and 0.28 eV), whose searches probably found different products. The other 2 weren't compared.", "In a random 44 steps with a whole barrier, a harder search from another seed moved that by a mean 0.04 eV (3%), and lowered no highest saddle by over 0.05 eV, but in two it found only a barrier 0.3 or 0.5 eV (5 or 48%) higher. Of eight with a partial or stray path, it lowered one by 1.05 eV (75% of those barriers' mean). Of 11 with no barrier, it gave a saddle in one. ", "Energies are electronic ones, extrapolated to no smearing, with no zero-point, thermal or entropy terms and no spin–orbit coupling. They hold for this slab and coverage, and the slab's size wasn't varied for this case."], "doubts": ["In this step both of the molecule's halves form new bonds. A step in which one atom is taken and the rest escapes as a radical wasn't searched, and may be easier.", "Some of these results are doubtful; see the notes after them."], "reacting_bonds": {"mechanism_searched": "The reacting Si atom gains Br, and the Si atom from which it parts gains Br.", "site_and_mechanism": "directly", "bonds_to_form": ["Si46–Br73", "Si37–Br74"], "bonds_to_break": ["Br73–Br74", "Si46–Si37"]}, "outcome": "Three saddles were found on the path.", "values": [{"quantity": "barrier", "definition": "The energy of saddle 2 less that of the path's start. It's the path's largest rise from a minimum to a later saddle. Each method takes its own largest such value, among the sound states that it calculated, so in RPBE it's from the path's start to saddle 3.", "eV": {"r²SCAN+rVV10": 1.37, "HSE06-D3(BJ)": 1.45, "rev-vdW-DF2": 1.32, "RPBE": 1.83}, "agreement": "The slab's 3 methods with dispersion span 0.13 eV, or 9% of r²SCAN+rVV10's value.", "zero_point_term_to_add_eV": {"r²SCAN+rVV10": 0.0}}, {"quantity": "saddle's energy from the gas", "definition": "The energy of saddle 2 less that of the reactants apart. It's negative where the saddle lies below the gas's level. Each method takes its own largest such value, among the sound states that it calculated, so in RPBE it's from the reactants apart to saddle 3.", "eV": {"r²SCAN+rVV10": 1.08, "HSE06-D3(BJ)": 1.1, "rev-vdW-DF2": 0.97, "RPBE": 1.91}, "agreement": "The slab's 3 methods with dispersion agree on the sign, and span 0.13 eV, or 12% of r²SCAN+rVV10's value. RPBE, without dispersion, has the same sign as r²SCAN+rVV10.", "zero_point_term_to_add_eV": {"r²SCAN+rVV10": 0.01}}, {"quantity": "reverse barrier", "definition": "The energy of saddle 2 less that of intermediate 2. It's the largest such rise on the way back from the path's end.", "eV": {"r²SCAN+rVV10": 0.28, "HSE06-D3(BJ)": 0.37, "rev-vdW-DF2": 0.25, "RPBE": 0.15}, "agreement": "The slab's 3 methods with dispersion span 0.12 eV, or 43% of r²SCAN+rVV10's value.", "zero_point_term_to_add_eV": {"r²SCAN+rVV10": -0.02}}, {"quantity": "largest rise", "definition": "Each method's own largest rise from one state to a later one, between the reactants and the products, among the states that it calculated. In r²SCAN+rVV10 it's from the path's start to saddle 2.", "eV": {"r²SCAN+rVV10": 1.37, "HSE06-D3(BJ)": 1.45, "rev-vdW-DF2": 1.32, "RPBE": 1.94}, "agreement": "The slab's 3 methods with dispersion span 0.13 eV, or 9% of r²SCAN+rVV10's value.", "zero_point_term_to_add_eV": {"r²SCAN+rVV10": 0.0}}, {"quantity": "adsorption energy", "definition": "The energy of the path's start less that of the reactants apart. It's negative where the gas binds, before it reacts. Only places near the reacting sites were searched.", "eV": {"r²SCAN+rVV10": -0.29, "HSE06-D3(BJ)": -0.36, "rev-vdW-DF2": -0.35, "RPBE": 0.08}, "agreement": "The slab's 3 methods with dispersion agree on the sign, and span 0.07 eV, or 24% of r²SCAN+rVV10's value. RPBE, without dispersion, has the opposite sign to r²SCAN+rVV10.", "zero_point_term_to_add_eV": {"r²SCAN+rVV10": 0.01}}, {"quantity": "reaction energy, with further reactions", "definition": "The energy of the path's end less that of the reactants apart. It's negative where the step releases energy. The product is the minimum in which this path ends, and may not be the lowest. It isn't that of the equation as written, since other bonds have changed too (in the path's end, Si46–Br74 formed).", "eV": {"r²SCAN+rVV10": 1.0, "HSE06-D3(BJ)": 0.95, "rev-vdW-DF2": 0.86, "RPBE": 1.94}, "agreement": "The slab's 3 methods with dispersion agree on the sign, and span 0.14 eV, or 14% of r²SCAN+rVV10's value. RPBE, without dispersion, has the same sign as r²SCAN+rVV10.", "zero_point_term_to_add_eV": {"r²SCAN+rVV10": 0.0}}], "rate_constants": {"about": "log₁₀ of rates in s⁻¹ over one saddle at one site, by harmonic transition-state theory. Each takes its method's energies, and r²SCAN+rVV10's quantum vibrations of the atoms that the zero-point terms cover, with those under 50 cm⁻¹ raised to that. The spread is that of the methods with dispersion. It isn't the whole error, since tunnelling, other paths, anharmonic motion and the other atoms' entropy are left out. None is given where a barrier is too low for the theory, or from a molecule that the method binds by under 3kT. They haven't been checked against measurements, and aren't rates of growth or etching.", "tables": [{"of": "From the gas over saddle 2. It's for a free site and an ideal gas at 1 Torr, and holds while adsorbed molecules mostly desorb again. None is given where they would mostly fill the site. In RPBE another of the path's rises is larger, so there the step can be slower than this.", "rates": [{"celsius": 25, "log10_per_second": {"r²SCAN+rVV10": -17.2, "HSE06-D3(BJ)": -17.5, "rev-vdW-DF2": -15.3, "RPBE": -30.5}, "spread_in_decades": 2.2}, {"celsius": 250, "log10_per_second": {"r²SCAN+rVV10": -9.0, "HSE06-D3(BJ)": -9.2, "rev-vdW-DF2": -7.9, "RPBE": -16.6}, "spread_in_decades": 1.3}, {"celsius": 600, "log10_per_second": {"r²SCAN+rVV10": -4.5, "HSE06-D3(BJ)": -4.6, "rev-vdW-DF2": -3.9, "RPBE": -9.1}, "spread_in_decades": 0.7}]}, {"of": "From the path's start over saddle 2. The molecule can desorb instead, so this doesn't rank gases by how readily they react.", "rates": [{"celsius": 25, "log10_per_second": {"r²SCAN+rVV10": -11.0, "HSE06-D3(BJ)": -12.3, "rev-vdW-DF2": -10.1, "RPBE": null}, "spread_in_decades": 2.2}, {"celsius": 250, "log10_per_second": {"r²SCAN+rVV10": -1.1, "HSE06-D3(BJ)": -1.8, "rev-vdW-DF2": -0.5, "RPBE": null}, "spread_in_decades": 1.3}, {"celsius": 600, "log10_per_second": {"r²SCAN+rVV10": 4.2, "HSE06-D3(BJ)": 3.8, "rev-vdW-DF2": 4.6, "RPBE": null}, "spread_in_decades": 0.8}]}, {"of": "Backwards from intermediate 2 over saddle 2. ", "rates": [{"celsius": 25, "log10_per_second": {"r²SCAN+rVV10": 8.1, "HSE06-D3(BJ)": 6.5, "rev-vdW-DF2": 8.5, "RPBE": 10.2}, "spread_in_decades": 2.0}, {"celsius": 250, "log10_per_second": {"r²SCAN+rVV10": 10.0, "HSE06-D3(BJ)": 9.2, "rev-vdW-DF2": 10.3, "RPBE": 11.3}, "spread_in_decades": 1.1}, {"celsius": 600, "log10_per_second": {"r²SCAN+rVV10": 11.1, "HSE06-D3(BJ)": 10.6, "rev-vdW-DF2": 11.2, "RPBE": 11.8}, "spread_in_decades": 0.6}]}]}, "notes": ["Where two minima follow each other on the path, the saddle between them wasn't located. They can differ in conformation or in bonding.", "A separate search over sites and conformers found no product of this equation alone that lies more than 0.05 eV below this path's."], "states": {"about": "All of these are r²SCAN+rVV10's, unless a key names another method. An atom's number is its place in the cell, and a bonded neighbour is any atom within about 1.3 times the sum of the covalent radii, which at a saddle can be a mere contact. Energies count from the surface before the step, with any arriving gas far away. An imaginary wavenumber is from DFT's curvature along a direction that the optimiser's model gave, so its size is roughly a lower limit. Stiff vibrations are the harmonic ones above 1300 cm⁻¹, of the atoms around the reacting bonds alone. A slab's gap and edges are those of the whole thin slab at its k-points, surface states and underside included, so they aren't the material's own. Those points omit Γ, so they can overstate even the slab's gap, and serve only to compare states. Where a molecule has no bound empty level, its LUMO is a state of its box. The dipole is the whole cell's, and is positive where its positive end is on top. Bader's charges are left out where their basins were doubtful, and on a slab with covalent bonds between like atoms, where their signs can mislead. Hirshfeld's are on another scale, and are usually several times smaller. ", "in_order": [{"state": "the surface before the step", "is": "a minimum", "lengths_Å": {"Si46–Si37": 2.34}, "stiff_vibrations_per_cm": [2151, 2154], "bonded_neighbours_Å": {"Si37": "Si46 2.34, Si50 2.35, Si49 2.35, Si31 2.35", "Si46": "Br72 2.26, Si45 2.34, Si37 2.34, Si43 2.34"}, "hirshfeld_charges_e": {"Si37": -0.01, "Si46": 0.07}, "gap_eV": {"r²SCAN+rVV10": 1.43, "HSE06-D3(BJ)": 1.85}, "band_edges_from_the_vacuum_eV": {"r²SCAN+rVV10": {"highest_filled": -5.25, "lowest_empty": -3.82}, "HSE06-D3(BJ)": {"highest_filled": -5.5, "lowest_empty": -3.65}}, "dipole_e_Å": -0.12}, {"state": "the arriving gas", "is": "a molecule of Br₂", "lengths_Å": {"Br73–Br74": 2.29}, "bonded_neighbours_Å": {"Br73": "Br74 2.29", "Br74": "Br73 2.29"}, "hirshfeld_charges_e": {"Br73": 0.0, "Br74": 0.0}, "homo_lumo_gap_eV": {"r²SCAN+rVV10": 2.64, "HSE06-D3(BJ)": 3.7}}, {"state": "the path's start", "is": "a minimum", "energy_eV": -0.29, "lengths_Å": {"Si46–Br73": 6.42, "Si37–Br74": 4.24, "Br73–Br74": 2.33, "Si46–Si37": 2.35}, "stiff_vibrations_per_cm": [2178, 2180], "bonded_neighbours_Å": {"Si37": "Si50 2.35, Si46 2.35, Si49 2.35, Si31 2.37", "Si46": "Br72 2.29, Si43 2.34, Si45 2.34, Si37 2.35", "Br73": "Br74 2.33", "Br74": "Br73 2.33"}, "hirshfeld_charges_e": {"Si37": 0.0, "Si46": 0.08, "Br73": -0.04, "Br74": 0.01}, "gap_eV": {"r²SCAN+rVV10": 1.27, "HSE06-D3(BJ)": 1.83}, "dipole_e_Å": -0.31}, {"state": "saddle 1", "is": "a saddle", "energy_eV": 0.94, "lengths_Å": {"Si46–Br73": 4.85, "Si37–Br74": 2.71, "Br73–Br74": 2.51, "Si46–Si37": 2.71}, "angles_deg": {"Br74–Br73–Si46": 17, "Si37–Si46–Br73": 78, "Br73–Br74–Si37": 151, "Si46–Si37–Br74": 56}, "stiff_vibrations_per_cm": [2174, 2176], "bonded_neighbours_Å": {"Si37": "Si50 2.34, Si49 2.35, Si31 2.44, Si46 2.71, Br74 2.71", "Si46": "Br72 2.31, Br74 2.56, Si45 2.36, Si43 2.36, Si37 2.71", "Br73": "Br74 2.51", "Br74": "Br73 2.51, Si46 2.56, Si37 2.71"}, "hirshfeld_charges_e": {"Si37": 0.03, "Si46": 0.1, "Br73": -0.18, "Br74": 0.09}, "gap_eV": {"r²SCAN+rVV10": 0.79, "HSE06-D3(BJ)": 1.19}, "dipole_e_Å": -0.63}, {"state": "intermediate 1", "is": "a minimum", "energy_eV": 0.91, "lengths_Å": {"Si46–Br73": 4.38, "Si37–Br74": 2.6, "Br73–Br74": 2.66, "Si46–Si37": 3.13}, "other_bonds_since_the_reactants": "Si46–Br74 formed"}, {"state": "saddle 2", "is": "a saddle", "energy_eV": 1.08, "lengths_Å": {"Si46–Br73": 4.79, "Si37–Br74": 2.53, "Br73–Br74": 3.05, "Si46–Si37": 3.42}, "angles_deg": {"Br74–Br73–Si46": 22, "Si37–Si46–Br73": 72, "Br73–Br74–Si37": 125, "Si46–Si37–Br74": 42}, "stiff_vibrations_per_cm": [2143, 2174], "bonded_neighbours_Å": {"Si37": "Si49 2.31, Si50 2.32, Si31 2.38, Br74 2.53", "Si46": "Br72 2.24, Br74 2.29, Si45 2.33, Si43 2.34", "Br73": "none", "Br74": "Si46 2.29, Si37 2.53"}, "hirshfeld_charges_e": {"Si37": 0.07, "Si46": 0.13, "Br73": -0.42, "Br74": 0.15}, "gap_eV": {"r²SCAN+rVV10": 0.82, "HSE06-D3(BJ)": 1.17}, "dipole_e_Å": -1.03}, {"state": "intermediate 2", "is": "a minimum", "energy_eV": 0.8, "lengths_Å": {"Si46–Br73": 5.26, "Si37–Br74": 2.57, "Br73–Br74": 4.03, "Si46–Si37": 3.62}, "stiff_vibrations_per_cm": [2171, 2202], "bonded_neighbours_Å": {"Si37": "Si50 2.30, Si49 2.31, Si31 2.36, Br74 2.57", "Si46": "Br72 2.25, Br74 2.28, Si45 2.33, Si43 2.33", "Br73": "Si38 2.75", "Br74": "Si46 2.28, Si37 2.57"}, "hirshfeld_charges_e": {"Si37": 0.1, "Si46": 0.14, "Br73": -0.28, "Br74": 0.12}, "gap_eV": {"r²SCAN+rVV10": 1.27, "HSE06-D3(BJ)": 1.73}, "dipole_e_Å": -0.51, "other_bonds_since_the_reactants": "Si38–Br73 and Si46–Br74 formed"}, {"state": "intermediate 3", "is": "a minimum", "energy_eV": 0.91, "lengths_Å": {"Si46–Br73": 2.38, "Si37–Br74": 3.81, "Br73–Br74": 3.25, "Si46–Si37": 3.51}, "other_bonds_since_the_reactants": "Si46–Br74 formed"}, {"state": "saddle 3", "is": "a saddle", "energy_eV": 1.0, "lengths_Å": {"Si46–Br73": 2.49, "Si37–Br74": 2.83, "Br73–Br74": 3.2, "Si46–Si37": 3.6}, "angles_deg": {"Br74–Br73–Si46": 46, "Si37–Si46–Br73": 90, "Br73–Br74–Si37": 93, "Si46–Si37–Br74": 40}, "stiff_vibrations_per_cm": [2158, 2199], "bonded_neighbours_Å": {"Si37": "Si50 2.31, Si49 2.32, Si31 2.38, Br74 2.83", "Si46": "Br72 2.26, Br74 2.32, Br73 2.49, Si43 2.38, Si45 2.56", "Br73": "Si46 2.49", "Br74": "Si46 2.32, Si37 2.83"}, "hirshfeld_charges_e": {"Si37": 0.11, "Si46": 0.14, "Br73": -0.17, "Br74": 0.05}, "gap_eV": {"r²SCAN+rVV10": 0.95, "HSE06-D3(BJ)": 1.34}, "dipole_e_Å": -0.42}, {"state": "the path's end", "is": "a minimum", "energy_eV": 1.0, "lengths_Å": {"Si46–Br73": 2.51, "Si37–Br74": 2.58, "Br73–Br74": 3.2, "Si46–Si37": 3.6}, "stiff_vibrations_per_cm": [2148, 2193], "bonded_neighbours_Å": {"Si37": "Si50 2.31, Si49 2.32, Si31 2.40, Br74 2.58", "Si46": "Br72 2.26, Br74 2.33, Br73 2.51, Si43 2.36, Si45 2.55", "Br73": "Si46 2.51", "Br74": "Si46 2.33, Si37 2.58"}, "hirshfeld_charges_e": {"Si37": 0.11, "Si46": 0.14, "Br73": -0.19, "Br74": 0.1}, "gap_eV": {"r²SCAN+rVV10": 1.21, "HSE06-D3(BJ)": 1.65}, "dipole_e_Å": -0.4, "other_bonds_since_the_reactants": "Si46–Br74 formed"}]}, "structures": {"about": "Positions in Å of the reacting groups and the atoms that hold them, with the vacuum along +z. The minima and saddles are r²SCAN+rVV10's. The slab is periodic in its plane, so two bonded atoms may be printed a cell apart.", "the path's start": "Si31 5.76 5.55 11.44; Si37 5.79 5.56 13.81; Si43 1.91 5.56 13.75; Si45 3.85 2.20 13.75; Si46 3.83 4.43 14.46; Si49 7.71 4.42 14.54; Si50 5.77 7.79 14.54; Br72 3.63 4.32 16.74; Br73 7.88 6.75 18.87; Br74 6.00 5.67 18.05", "saddle 1": "Si31 5.71 5.51 11.50; Si37 5.84 5.58 13.94; Si43 1.92 5.58 13.79; Si45 3.87 2.20 13.79; Si46 3.62 4.30 14.81; Si49 7.81 4.44 14.50; Si50 5.82 7.86 14.51; Br72 2.44 3.65 16.69; Br73 5.80 5.45 19.00; Br74 5.26 5.19 16.56", "saddle 2": "Si31 5.71 5.53 11.46; Si37 6.02 5.74 13.81; Si43 1.82 5.55 13.79; Si45 3.88 2.17 13.82; Si46 3.24 4.11 14.96; Si49 7.78 4.42 14.53; Si50 5.95 7.96 14.48; Br72 2.31 3.48 16.90; Br73 4.07 7.82 17.87; Br74 4.72 5.53 15.97", "saddle 3": "Si31 5.75 5.52 11.45; Si37 6.15 5.69 13.79; Si43 1.96 5.64 13.92; Si45 3.71 2.30 13.93; Si46 3.25 4.33 15.43; Si49 8.00 4.46 14.44; Si50 5.73 7.81 14.60; Br72 2.19 3.13 17.03; Br73 3.20 6.30 16.96; Br74 5.47 4.22 16.11", "the path's end": "Si31 5.74 5.50 11.47; Si37 6.16 5.67 13.83; Si43 1.95 5.67 13.91; Si45 3.70 2.31 13.92; Si46 3.20 4.33 15.40; Si49 8.05 4.47 14.42; Si50 5.75 7.82 14.58; Br72 2.28 3.09 17.04; Br73 3.14 6.27 16.99; Br74 5.47 4.35 15.94"}, "notes_on_the_results": {"doubts": ["By the path's end, Si46–Br74 formed too. The equation doesn't show that, and the energies include it.", "Another proposed path, which might be lower, came to nothing in DFT. The etchant had already reacted where the path began.", "In the path's end Br74 bridges Si37 and Si46, which the equation doesn't show."]}, "run_times": ["r²SCAN+rVV10 relaxation in VASP, with the learned potential PET-MAD choosing the steps (72 atoms): 493 s on 16 vCPUs (AMD EPYC).", "r²SCAN+rVV10 single point in VASP, after a rough start in RPBE, 16 runs (72 to 74 atoms): 195 to 1,543 s each on 32 vCPUs (AMD EPYC, Intel Xeon).", "search for the step's paths with the learned potential PET-MAD and D3(BJ) (74 atoms): 3,712 s on 16 vCPUs (AMD EPYC).", "starts for a second search with the learned potential PET-MAD and D3(BJ) (74 atoms): 135 s on 8 vCPUs (AMD EPYC).", "searches for saddles and their ends with a learned potential, and not DFT (74 atoms): 229 s on one shared H100.", "single points on a second search's paths with the learned potential PET-MAD and D3(BJ) (74 atoms): 52 s on 4 vCPUs (AMD EPYC).", "r²SCAN+rVV10 relaxation in VASP, with the learned potential PET-MAD choosing the steps, 7 runs (72 to 74 atoms): 238 to 1,447 s each on 32 vCPUs (AMD EPYC).", "r²SCAN+rVV10 relaxation of a molecule in VASP, with the learned potential PET-MAD choosing the steps (2 atoms): 223 s on 8 vCPUs (AMD EPYC).", "r²SCAN+rVV10 single point of a molecule in VASP, after a rough start in RPBE (2 atoms): 199 s on 8 vCPUs (AMD EPYC).", "r²SCAN+rVV10 search for saddles and their ends in VASP, with the learned potential PET-MAD choosing the steps (74 atoms): 22,661 s on 32 vCPUs (AMD EPYC).", "search for the lowest product with the learned potential PET-MAD and D3(BJ) (74 atoms): 138 s on 16 vCPUs (Intel Xeon).", "first guesses at the step's saddles with the learned potential PET-MAD and D3(BJ) (74 atoms): 148 s on 16 vCPUs (AMD EPYC).", "relaxations with a learned potential, and not DFT (74 atoms): 40 s on one shared H100.", "checks of the proposed structures with the learned potential PET-MAD and D3(BJ) (74 atoms): 14 s on 8 vCPUs (Intel Xeon).", "rev-vdW-DF2 single point of a molecule in VASP, after a rough start in RPBE (2 atoms): 129 s on 8 vCPUs (Intel Xeon).", "RPBE single point of a molecule in VASP, after a rough start in RPBE (2 atoms): 41 s on 8 vCPUs (AMD EPYC).", "HSE06-D3(BJ) single point of a molecule in VASP, after a rough start in RPBE (2 atoms): 54 s on 8 vCPUs (Intel Xeon).", "rev-vdW-DF2 single point in VASP, after a rough start in RPBE, 7 runs (72 to 74 atoms): 168 to 985 s each on 16 vCPUs (AMD EPYC, Intel Xeon).", "RPBE single point in VASP, after a rough start in RPBE, 7 runs (72 to 74 atoms): 168 to 554 s each on 16 vCPUs (AMD EPYC, Intel Xeon).", "HSE06-D3(BJ) single point in VASP, after a rough start in RPBE, 7 runs (72 to 74 atoms): 487 to 9,740 s each on 32 vCPUs (AMD EPYC).", "r²SCAN+rVV10 force constants by finite differences in VASP, 7 runs (72 to 74 atoms): 4,007 to 8,871 s each on 32 vCPUs (AMD EPYC, Intel Xeon).", "r²SCAN+rVV10 force constants by finite differences in VASP (2 atoms): 281 s on 8 vCPUs (AMD EPYC)."]}